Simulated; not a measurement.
{"formula": "CrSbTe", "space_group": "P2_13", "property": "Mössbauer parameters", "of": {"nucleus": "121Sb"}, "method": {"name": "r²SCAN", "program": "dft", "known_error": "In our tests its isomer shifts missed 16 measured ones by 0.5 mm/s on average, and its quadrupole couplings missed 83 measured ones of various elements, three of them Sb's, by 10% in the median."}, "notes": ["The parameters are for atoms at rest. Velocities are for the γ ray of 37.13 keV. The coupling is eQVzz, for the ground level's tabulated quadrupole moment Q of −543 mb (Stone, IAEA, INDC(NDS)-0833, 2021).", "The hyperfine field rests on the calculated magnetic order, leaves out its orbital and dipolar parts, and isn't given as a value. At Sb in Pd₂MnSb it was 15% too large (Phys. Rev. C 13, OSTI 7362589).", "The isomer shift is against InSb, from the density at the nucleus by a straight line that is fitted to the measured shifts of 16 sites. In our tests that line put InSb itself at +0.47 mm/s, and not at zero. How well it ranks similar crystals hasn't been tested.", "Spin–orbit coupling is left out, which can move the gradients at and beside Sb and Te. In our tests it moved some heavy elements' by next to nothing, and Bi's in Bi₂Se₃ by over half.", "The gradients are those of the magnetic state, whose order, uneven filling of the orbitals or slight distortion can give a site a gradient or an asymmetry that the structure's symmetry forbids.", "The remaining notes are on the crystal's structure and ground state.", "r²SCAN can choose the wrong magnetic order, or give one to a crystal that really has none."], "caution": "The crystal's structure or ground state is in some doubt; see the notes after the results.", "values": {"sites": {"Sb": {"isomer_shift_mm_per_s": -0.57, "quadrupole_coupling_mm_per_s": -20.67, "Vzz_1e21_V_per_m2": 47.1, "asymmetry": 0, "Vzz_axis": "along ⟨111⟩ (towards a neighbouring Te)", "contact_hyperfine_field_T": null}}}, "structure": {"cell": {"a": 6.674}, "sites": [["Cr", "4a", 0.2494, 0.2494, 0.2494], ["Sb", "4a", 0.6262, 0.6262, 0.6262], ["Te", "4a", 0.8705, 0.8705, 0.8705]], "relaxed_in": "r²SCAN", "starting_structure": "a guess, made by putting other elements into a known structure and scaling its cell"}, "ground_state": {"method": "r²SCAN", "program": "dft", "energy_above_hull_meV_per_atom": 39, "magnetic_order": "ferromagnetic"}, "notes_on_the_results": {"notes": ["At Sb the calculation gives a contact hyperfine field of −44.1 T, counted as positive along the crystal's net spin moment.", "By Löwdin's projections, Sb's valence shell holds 1.72 s and 3.50 p electrons, of which the p orbital along the axis of Vzz holds 0.84 electrons, and the two across it 1.33 each on average. These counts move charge from anions to cations, so they compare only between sites with like neighbours, and to about 0.03 electron. In our tests such counts followed large changes of a gradient, but not always those of about 10%. In a few test crystals an s electron was worth about −19 mm/s of shift, and a p electron +1.", "The remaining notes are on the crystal's structure and ground state.", "Without a U, the gap in r²SCAN of a compound with moments on an open d shell can be several times too narrow."]}, "run_times": {"this_property": ["r²SCAN single point with electric field gradients (12 atoms, 128 k-points, spin-polarised): 82 s on 4 vCPUs (AMD EPYC).", "r²SCAN single point (12 atoms, 128 k-points, spin-polarised): 75 s on 4 vCPUs (AMD EPYC).", "Together these used 10 vCPU-minutes."]}}